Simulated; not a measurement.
{"formula": "Sc4N2Se3", "space_group": "C2/m", "property": "spin–orbit splittings at the band edges", "method": {"name": "r²SCAN with spin–orbit coupling", "program": "dft", "known_error": "In our tests on 11 semiconductors with no atom heavier than tellurium, r²SCAN's split-off energies were typically 5% under the measured ones (in Carrier and Wei, arXiv:cond-mat/0403409), while its gaps are usually too narrow, and its spin splittings have had only one test against measurement (Sakano et al., arXiv:1205.3005)."}, "notes": ["The bands, and so the gap, were made self-consistent with spin–orbit coupling, with no atom moved.", "The crystal has an inversion, which with time reversal keeps every level twofold, so no band's spins are split.", "Coordinates of k are in the reciprocal axes of the conventional cell.", "The remaining notes are on the crystal's structure and ground state.", "The gap in r²SCAN is typically 20 to 30% too narrow, by our tests."], "values": {"r²SCAN_gap_without_the_coupling_eV": 1.67, "r²SCAN_gap_with_the_coupling_eV": 1.6, "valence_top_at": "Γ", "conduction_bottom_at": "near k = (0.67, 0, 0.17)", "valence_spin_splitting_meV": 0, "valence_spin_splitting_coefficient_α_eV_Å": 0, "conduction_spin_splitting_meV": 0, "conduction_spin_splitting_coefficient_α_eV_Å": 0}, "structure": {"cell": {"a": 12.526, "b": 3.687, "c": 9.537, "beta": 128.78}, "sites": [["Sc", "4i", 0.236, 0, 0.3588], ["Sc", "4i", 0.4454, 0, 0.1599], ["N", "4i", 0.3553, 0, 0.6334], ["Se", "2a", 0, 0, 0], ["Se", "4i", 0.1687, 0, 0.7712]], "relaxed_in": "r²SCAN", "starting_structure": "a guess, made by putting other elements into another crystal's structure, and relaxing or resizing it with learned potentials"}, "ground_state": {"method": "r²SCAN", "program": "dft", "energy_above_hull_meV_per_atom": 75, "magnetic_order": "none"}, "notes_on_the_results": {"notes": ["Without the coupling, neither edge is a threefold level that lies clear of the other bands, so no split-off energy is given."]}, "run_times": {"this_property": ["r²SCAN+SOC single point with band energies (9 atoms, 48 k-points, with a search for the band edges over many further k-points): 10 s on 16 vCPUs (AMD EPYC)."]}}